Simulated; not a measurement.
{"step": "TiH(CH3)Cl2* → Ti(CH3)Cl2* + H*", "face": "Al₃Ti(110)", "about": "Part of a network of reactions for the thermal atomic layer deposition of Al3Ti on itself. The slab was cut from the crystal at rev-vdW-DF2's lattice (a = 3.833, c = 8.610 Å), and is 8.1 Å thick, with its lowest 57% of atoms held and Al outermost. In rev-vdW-DF2 it had the lowest surface energy of 23 endings of 9 low-index faces that aren't polar, each in its smallest cell, at chemical potentials midway between those of the film's equilibria with its two neighbouring solids. In rev-vdW-DF2's tests of this slab with Cl, CO and an adatom, a finer k-mesh than the energies' moved an energy of adsorption by up to 0.03 eV (1.9%), a wider cell (where the site was the same) by 0.007 eV (0.5%), and more held layers by 0.07 eV (4.5%), where the percentages are of those energies' mean size.", "method": "Plane-wave PAW DFT in our DFT code. rev-vdW-DF2 made the structures and vibrations, from starts that learned potentials proposed, and r²SCAN+rVV10, optB88-vdW and RPBE are single points on those structures. optB88-vdW is close kin to rev-vdW-DF2, so their agreement shows little, and RPBE has no dispersion, so it binds large fragments too weakly. A star marks what is adsorbed. Each fragment is alone in its cell on a clean face, where a film that grows is crowded and rough. Energies are electronic, with no zero-point energy unless they say so. The slab is Al66Ti18, with its lowest 48 atoms held, in a cell of 1.40 nm² by 25 Å, with a dipole correction. Its k-mesh is 2×2 shifted for structures and 3×3 shifted for energies, which are extrapolated from a Gaussian smearing of 0.2 eV. Each energy had a search for lower electronic states. rev-vdW-DF2's also tested for a magnet, and the other methods have spin only where it found one. Wavenumbers are with the slab held still, so by the reduced mass the stretch of a bond to one of its atoms is too low, by up to about half where that atom is much the lighter. Reactants and products are each at their lowest found, and apart, from runs that aren't among those timed here. Atoms count as bonded within 1.22 times the sum of their covalent radii plus 0.1 Å, and hollows of different stacking aren't told apart.", "search": "The learned potential PET-MAD began 18 scans and 40 guesses with the bonds half made, and refined the lowest, which it also tried at 24 other places. Another learned potential climbed from 32 copies of the lowest tops. DFT tried 3 of the lowest paths, and a lower one may exist. Moves between sites and conformers are taken to be faster than the step. One calculator jumped between all these structures, which is the likely cause of any warning on its trajectory's energy.", "known_errors": ["Against 15 barriers of small molecules on Ru, Rh, Ir and NiAl, derived from measurements (three are those of functionals that match molecular beams, one of them RPBE), the mean absolute error was 0.41 eV (46% of the mean size) in rev-vdW-DF2, 0.50 (55%) in r²SCAN+rVV10, 0.35 (39%) in optB88-vdW and 0.16 (18%) in RPBE. On average rev-vdW-DF2 put the 7 from the gas 0.56 eV (77%) too low, the 5 splittings on the surface 0.29 eV (31%) too low and the 3 recombinations 0.28 eV (22%) too high. In rev-vdW-DF2, 29 differences between them of over 0.2 eV (0.87 on average) were 58% off, and 86% had the right sign. So rev-vdW-DF2 missed our pass mark (0.2 eV and 25%, with differences under 50% off and 85% right in sign). RPBE met it. Trends between faces are barely tested. No measured case had a halogen, a precursor or a large ligand, or was on Mo or a silicide.", "In all 26 whole reactions that were checked against tabulated enthalpies (of metal halides, carbonyls and RuO₄), all four methods put the way from the gaseous precursor to the film too far uphill, by a mean 1.6 to 1.9 eV a molecule (47% to 57% of the mean size). Their spread doesn't show this error, and how it's shared among the steps is unknown.", "A random 162 steps were searched again on PET-MAD alone, about three times as hard and from another seed. In rev-vdW-DF2 its top was over 0.1 eV lower (about 14% of a typical barrier) in 24, and that much higher in 11. Only 10 of the lower ones were converged saddles that lead to the products, and those were at most 0.5 eV lower.", "As a test of the program alone, VASP made r²SCAN+rVV10 single points on the same structures for 1099 steps of smaller fragments without spin. Its barriers differed from our DFT code's by a mean 0.004 eV (0.6% of their mean size), and by at most 0.03."], "outcome": "The top is a saddle that was converged on DFT's forces, with a negative curvature along its mode. DFT relaxations from its two sides gave the structures before and after it. Those could stop at 0.05 eV/Å, so either may be a shelf and no true minimum.", "top_above_the_reactants_eV": {"rev-vdW-DF2": 0.82, "r²SCAN+rVV10": 0.87, "optB88-vdW": 0.84, "RPBE": 0.77, "range": "0.10 eV, 12% of their mean size (0.05 eV without RPBE)"}, "reaction_energy_eV": {"rev-vdW-DF2": 0.41, "r²SCAN+rVV10": 0.31, "optB88-vdW": 0.44, "RPBE": 0.41, "range": "0.13 eV, 33% of their mean size (0.13 eV without RPBE)", "signs": "agree"}, "rates": {"about": "By transition-state theory, at kT/h over the highest in free energy of the top and the two sides, with no tunnelling, diffusion or count of equivalent paths. Where two fragments meet, a constant is per site, and is to be multiplied by both coverages. The adsorbate's atoms vibrate harmonically on a rigid slab, with imaginary modes and those under 50 cm⁻¹ raised to that, which understates the entropy of what is loosely bound.", "°C": [200, 300, 400], "forward": {"rev-vdW-DF2_zero_point_change_to_the_top_eV": -0.09, "rev-vdW-DF2_prefactor_over_the_top_at_300_°C_per_s": "3.6e+13", "log10_rate_constant_per_s": {"rev-vdW-DF2": [5.7, 7.1, 8.2], "r²SCAN+rVV10": [5.2, 6.7, 7.8], "optB88-vdW": [5.5, 7.0, 8.1], "RPBE": [6.3, 7.6, 8.6], "range": [1.1, 0.9, 0.8], "range_without_RPBE": [0.5, 0.4, 0.4]}}, "backward": {"rev-vdW-DF2_zero_point_change_to_the_top_eV": -0.06, "rev-vdW-DF2_prefactor_over_the_top_at_300_°C_per_s": "1.8e+13", "log10_rate_constant_per_s": {"rev-vdW-DF2": [9.4, 10.2, 10.7], "r²SCAN+rVV10": [7.8, 8.8, 9.5], "optB88-vdW": [9.5, 10.2, 10.8], "RPBE": [10.0, 10.6, 11.1], "range": [2.2, 1.8, 1.6], "range_without_RPBE": [1.7, 1.4, 1.3]}}}, "in_rev-vdW-DF2": {"apart": {"TiH(CH3)Cl2*": "Ti to 4 Al and 1 Ti; C to 1 Al; Cl to 1 Al (×2); H to 1 Al", "Ti(CH3)Cl2*": "Ti to 4 Al and 1 Ti; C to 1 Al; Cl to 1 Al (×2)", "H*": "H to 2 Al and 1 Ti"}, "along_the_path": {"before": {"eV_against_the_top_on_the_structures_mesh": -0.7, "parting_Ti1–H8_Å": 1.88, "bonded": "Ti to 4 Al and 1 Ti; C to 1 Al; Cl to 1 Al (×2); H to 1 Al"}, "top": {"eV_against_the_top_on_the_structures_mesh": 0.0, "parting_Ti1–H8_Å": 3.02, "bonded": "Ti to 4 Al and 1 Ti; C to 1 Al; Cl to 1 Al (×2); H to 1 Al"}, "after": {"eV_against_the_top_on_the_structures_mesh": -0.05, "parting_Ti1–H8_Å": 3.55, "bonded": "Ti to 4 Al and 1 Ti; C to 1 Al; Cl to 1 Al (×2); H to 2 Al"}}, "at_the_top": {"bonds_to_the_slab_Å": {"Ti1–Ti(s)": [2.67], "Ti1–Al(s)": [2.74, 2.87, 2.98, 2.98], "C2–Al(s)": [2.16], "Cl6–Al(s)": [2.51], "Cl7–Al(s)": [2.42], "H8–Al(s)": [1.7]}, "own_bonds_Å": {"Ti1–C2": 2.31, "C2–H3": 1.11, "C2–H4": 1.1, "C2–H5": 1.1, "Ti1–Cl6": 2.35, "Ti1–Cl7": 2.4}, "bader_charge_e": -1.79, "bader_charges_e": {"Ti1": 1.14, "C2": -0.72, "H3": -0.0, "H4": 0.03, "H5": 0.02, "Cl6": -0.73, "Cl7": -0.76, "H8": -0.77}, "work_function_eV": {"clean": 4.3, "with_it": 4.3}, "d_band_centre_of_the_bonded_atoms_when_clean_eV": 1.23, "largest_move_of_a_slab_atom_Å": 0.14, "wavenumbers_cm-1": "526i 55 73 88 121 136 155 171 174 253 267 289 342 387 437 563 631 1204 1351 1386 1396 2829 2939 3000", "structure_Å": "Ti1 0.00 0.00 1.40; C2 -1.49 1.55 2.24; H3 -0.82 1.19 3.05; H4 -1.56 2.63 2.44; H5 -2.48 1.11 2.42; Cl6 1.81 1.18 2.32; Cl7 -1.26 -1.75 2.45; H8 2.37 -1.87 1.32; Ti(s) 0.01 -0.10 -1.26; Al(s) -1.38 -2.29 0.09; Al(s) 1.43 2.07 0.01; Al(s) 1.37 -2.26 0.00; Al(s) -1.35 2.01 0.14"}}, "doubts": ["Some of these results are doubtful; see the notes after them."], "notes_on_the_results": {"doubts": ["Ti(CH3)Cl2* has a moment in r²SCAN+rVV10 that differs from rev-vdW-DF2's by over 2 μB, so that energy may include the slab's own magnetism."]}, "run_times": ["a search for a fragment's poses with the learned potential PET-MAD (92 atoms): 421 s on 16 vCPUs (AMD EPYC).", "a search for a step's saddles with the learned potential PET-MAD (92 atoms): 414 s on 16 vCPUs (Intel Xeon).", "rev-vdW-DF2 search for a saddle and its ends in our DFT code, with the learned potential PET-MAD choosing the steps (92 atoms): 1,038 s on 16 vCPUs (Intel Xeon).", "rev-vdW-DF2 relaxation of a slab in our DFT code (84 atoms): 22 s on 16 vCPUs (AMD EPYC).", "rev-vdW-DF2 single point on a slab in our DFT code, with a search for lower electronic states, 3 runs (84 to 92 atoms): 16 to 228 s each on 16 vCPUs (AMD EPYC).", "r²SCAN+rVV10 single point on a slab in our DFT code, with a search for lower electronic states, 2 runs (84 to 92 atoms): 87 to 99 s each on 16 vCPUs (AMD EPYC).", "optB88-vdW single point on a slab in our DFT code, with a search for lower electronic states, 2 runs (84 to 92 atoms): 23 to 43 s each on 16 vCPUs (AMD EPYC).", "RPBE single point on a slab in our DFT code, with a search for lower electronic states, 2 runs (84 to 92 atoms): 21 to 43 s each on 16 vCPUs (AMD EPYC).", "searches for saddles and their ends with a learned potential, and not DFT (92 atoms): 28 s on one shared H100.", "rev-vdW-DF2 force constants of an adsorbate by finite differences in our DFT code, 2 runs (92 atoms): 276 to 825 s each on 16 vCPUs (AMD EPYC, Intel Xeon)."]}